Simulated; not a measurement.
{"formula": "MnCrVS4", "space_group": "Cm", "property": "lattice thermal conductivity", "of": {"temperature_K": 600}, "method": {"name": "the phonons' Boltzmann equation with three-phonon, four-phonon and isotope scattering but none by electrons or spins, and wave-like tunnelling between branches, on forces from r²SCAN", "program": "The DFT code, phono3py 4.13 and FourPhonon 1.3, with our own scripts for the force constants", "known_error": "In our test of r²SCAN near 300 K on 7 crystals with such strongly damped phonons, it was typically a factor of 1.4 from the measured value, and mostly too low. None of those was a metal or a magnet, or held hydrogen."}, "notes": ["The crystal is taken as perfectly ordered, and any mixing of its elements on one kind of site, as in a solid solution, would usually lower the conductivity, and greatly if their masses differ widely.", "The conductivity is a mean over directions, for the perfect lattice as it is at 0 K, whether or not that survives to this temperature.", "The force constants were fitted to the forces in 100 randomly displaced supercells, without the long-range forces of Born charges, which need a gap.", "In r²SCAN the crystal has no gap, or one of under 0.1 eV. Heat that electrons carry, which is most of a good metal's, is left out, and so is their scattering of phonons. In our test, InAs, InSb and black phosphorus, whose calculated gaps are under 0.1 eV, came within 13% of their measured conductivities. Cu, TiC and θ-TaN came within 15% of the lattice's part in published calculations that have that scattering, but W was 4 times as high. Al was about 2 to 3.5 times as high as published even without it. TiN, HfN, TaC and NbC, which were checked for their high values, were 4 to 9 times as high as published lattice parts.", "The strongest bonds set the cubic forces' share, which says little of a loosely held atom.", "The carriers' medians are weighted by the heat that each mode carries, and that of the free path needn't be the product of the other two. These medians follow whichever modes still carry the heat, so more scattering can raise them.", "Branches are counted from the lowest at each wavevector.", "The phonons' mesh has 1,530 wavevectors, and a listed mode's share of the heat is that of all its equivalent wavevectors together. The modes nearest Γ also stand for the longer waves that the mesh misses, so their shares, and those of the lowest frequencies, depend on the mesh. The four-phonon rates are sampled at random, so the lifetime and share of a mode that is scattered mostly that way can be far off.", "Tunnelling between branches is in the conductivity, and is left out of the shares of the heat and of the medians.", "An element's sites are numbered in the order in which the structure lists them.", "The heat capacity and the diffusivity too are the vibrations' alone.", "The supercells' electrons are smeared by 0.2 eV, which weakens any anomaly that comes from the Fermi surface.", "Wavevectors q are in the reciprocal axes of the conventional cell.", "The remaining notes are on the crystal's structure and ground state.", "r²SCAN can give a metal moments that are too large, or that the real one lacks, and can choose the wrong order."], "caution": "Some of these results are doubtful; see the notes after them.", "structure": {"cell": {"a": 12.707, "b": 3.452, "c": 6.1, "beta": 117.37}, "sites": [["Mn", "2a", 0, 0, 0], ["Cr", "2a", 0.4785, 0, 0.4391], ["V", "2a", 0.7397, 0, 0.7146], ["S", "2a", 0.1026, 0, 0.7392], ["S", "2a", 0.3683, 0, 0.6805], ["S", "2a", 0.6149, 0, 0.2719], ["S", "2a", 0.8628, 0, 0.1707]], "relaxed_in": "r²SCAN", "starting_structure": "a calculated one from the Open Quantum Materials Database"}, "values": {"conductivity_W_per_m_K": 1.8, "conductivity_by_axis_W_per_m_K": {"a": 1.8, "b": 2.0, "c": 1.6}, "principal_conductivities_W_per_m_K": [1.6, 1.8, 2.0], "isotopically_pure_conductivity_W_per_m_K": 1.8, "conductivity_in_100_nm_grains_W_per_m_K": 1.5, "conductivity_by_axis_within_one_100_nm_grain_W_per_m_K": {"a": 1.4, "b": 1.8, "c": 1.4}, "frequency_below_which_heat_is_carried_in_100_nm_grains_cm-1": {"50%": 72, "90%": 162}, "percent_of_heat_by_the_lowest_three_branches_in_100_nm_grains": 80, "lattice_thermal_diffusivity_mm2_per_s": 0.77, "isochoric_heat_capacity_MJ_per_m3_K": 2.37, "heat_carriers": {"median_free_path_nm": 9.4, "median_speed_km_per_s": 3.2, "median_lifetime_ps": 2.7, "percent_of_heat_capacity_that_carries_half_the_heat": 0.82}, "frequency_below_which_heat_is_carried_cm-1": {"50%": 63, "90%": 154}, "percent_of_heat_by_frequency_cm-1": {"0 to 40": 28, "40 to 60": 19, "60 to 80": 17, "80 to 100": 13, "100 to 120": 6, "120 to 140": 4, "140 to 160": 4, "160 to 180": 3, "180 to 200": 2, "over 200": 4}, "percent_of_heat_by_branch": {"1": 17, "2": 34, "3": 32, "4": 3, "5": 4, "6": 2, "7 to 21": 8}, "modes_that_carry_the_most_heat": [{"branch": 3, "at": "q = (1/5, 0, 0)", "equivalent_wavevectors": 2, "frequency_cm-1": 32, "speed_km_per_s": 5.3, "lifetime_ps": 35, "percent_of_heat": 5.1}, {"branch": 3, "at": "q = (0, 0, 1/9)", "equivalent_wavevectors": 2, "frequency_cm-1": 41, "speed_km_per_s": 5.8, "lifetime_ps": 14, "percent_of_heat": 2.7}, {"branch": 3, "at": "q = (0, 1/17, 0)", "equivalent_wavevectors": 2, "frequency_cm-1": 32, "speed_km_per_s": 5.3, "lifetime_ps": 16, "percent_of_heat": 2.5}, {"branch": 3, "at": "q = (1/5, 0, −1/9)", "equivalent_wavevectors": 2, "frequency_cm-1": 39, "speed_km_per_s": 5.8, "lifetime_ps": 12, "percent_of_heat": 2.3}, {"branch": 3, "at": "q = (1/5, 1/17, −1/9)", "equivalent_wavevectors": 4, "frequency_cm-1": 50, "speed_km_per_s": 5.4, "lifetime_ps": 7.5, "percent_of_heat": 2.1}, {"branch": 2, "at": "q = (1/5, 1/17, 0)", "equivalent_wavevectors": 4, "frequency_cm-1": 27, "speed_km_per_s": 3.4, "lifetime_ps": 16, "percent_of_heat": 1.8}, {"branch": 2, "at": "q = (0, 1/17, 1/9)", "equivalent_wavevectors": 4, "frequency_cm-1": 32, "speed_km_per_s": 3.6, "lifetime_ps": 14, "percent_of_heat": 1.7}, {"branch": 2, "at": "q = (1/5, 0, −1/9)", "equivalent_wavevectors": 2, "frequency_cm-1": 24, "speed_km_per_s": 3.5, "lifetime_ps": 24, "percent_of_heat": 1.7}], "heat_capacity_weighted_anharmonic_linewidth_percent_of_frequency": 4.8, "cubic_forces_at_classical_thermal_displacements_percent_of_harmonic": 26, "four_phonon_percent_of_heat_carrying_phonons_scattering": 17, "tunnelling_percent_of_conductivity": 15}, "ground_state": {"method": "r²SCAN", "program": "dft", "energy_above_hull_meV_per_atom": 62, "magnetic_order": "antiferromagnetic"}, "notes_on_the_results": {"notes": ["The direction of the lowest principal value lies 1° from c.", "The forces are those of the antiferromagnetic state that was calculated, at 0 K. Its spins then have less symmetry than the crystal, so the fit averages the force constants over their domains, and misses the harmonic forces by 5.6%. Heat that the spins carry is left out, and so is their scattering of phonons. That scattering would lower the lattice's part, above all where the spins are disordered.", "The conductivity would be 20% higher without four-phonon scattering, and 3% lower in the relaxation-time approximation.", "Our own correction for the longest sound waves, which phono3py's mesh samples poorly, gives 11% of the conductivity.", "The grains' walls are taken to scatter every phonon. The conductivity in grains includes 0.28 W/(m K) of tunnelling, which was calculated again with the walls' scattering added to the modes' widths. The values by axis within one grain include tunnelling.", "Tunnelling isn't calculated again for the mean values without four-phonon scattering and with one isotope of each element, but is held at 0.28 W/(m K).", "By the fitted force constants, the lowest optical mode at Γ is 103 cm⁻¹, moving the atoms mostly along b, with 49% of its kinetic energy on Mn, 33% on S (20% on S3) and 12% on V; and the lowest mode of the waves that double the cell, at q = (0, 0, 1/2), is 21 cm⁻¹, moving the atoms mostly along b, with 45% of its kinetic energy on S (22% on S3 and 12% on S2), 23% on Mn, 20% on V and 12% on Cr. Under 40 cm⁻¹ the fit can be off by tens of cm⁻¹, and can hide a weak instability. A mode can be low because its atoms are heavy, so these shares needn't show which atom is held most loosely. But a separate calculation by frozen waves gave 67 cm⁻¹ for the lowest mode of the waves that double the cell. So at least one of the two calculations is off there, and the conductivity may be too.", "At 600 K its phonons are strongly damped. Heat then also shifts their frequencies, which is left out, and can change the value by a third or more.", "A separate calculation of its harmonic spectrum, by frozen waves, found no imaginary mode at its own wavevectors.", "The remaining notes are on the crystal's structure and ground state.", "In its magnetic order, a distortion strains the crystal by up to 2.2% and shifts atoms by up to 0.07 Å, which is averaged out in the structure that is given.", "The ground state's bands, in r²SCAN, touch or overlap only slightly, and that functional can close a real gap."]}, "run_times": {"this_property": ["Drawing of randomly displaced supercells: 2 s on 4 vCPUs (Intel Xeon).", "r²SCAN single point, 104 runs (spin-polarised): from 22 s (42 atoms, 32 k-points) to 4.3 min (70 atoms, 50 k-points) on 16 vCPUs, summing to 2.4 h.", "phono3py and FourPhonon, phonon Boltzmann transport with three-phonon scattering and randomly sampled four-phonon processes, after a fit of force constants to given forces (7 atoms, 1,530 three-phonon q-points): 6.3 min on 16 vCPUs (Intel Xeon).", "Together these used 41 vCPU-hours."]}}